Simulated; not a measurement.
{"formula": "CaCuSn", "space_group": "Pnma", "property": "relaxed structure and formation energy", "method": {"name": "r²SCAN", "program": "dft", "known_error": "On alloys and other crystals with few anions or none in our tests, it missed measured formation enthalpies by 0.05 eV per atom and volumes by 1.5% on average. Its competing phases and elements may have used any of our builds. Put on one zero, their energies agreed within 0.13 meV per atom in nine of ten, but about one magnetic run in fifty ended in another state."}, "notes": ["A learned potential took the relaxation's first steps, and DFT finished it. No distortion of lower symmetry was looked for, except any that an order of spins or orbitals brings, so the crystal may be unstable against one.", "The values with spin–orbit coupling rest on a further run, with no atom moved. All the others leave it out.", "The hull is built from a list of measured and predicted phases of these elements, in the same method. Most of those were relaxed by a learned potential and then loosely by DFT, which in a few left the potential's cell as it was.", "In our tests the cohesive energies of 22 transition metals missed by 0.4 eV per atom on average, and a compound carries its elements' errors in proportion.", "The states at the Fermi level are averaged over about 0.1 eV.", "The formation energy is relative to fcc Ca, fcc Cu and grey Sn.", "r²SCAN puts grey tin, the reference for Sn, about 0.1 eV per atom too far below white tin, the metal (against the real difference in Mehl et al., arXiv:2010.07168). So a metal's formation energy can be about 0.1 eV too high for each Sn atom, as our fit to measured intermetallics also finds, with a wide scatter. That changes its energy above the hull only where elemental Sn is a competing phase."], "values": {"formation_energy_eV_per_atom": -0.494, "energy_above_hull_meV_per_atom": 7, "cohesive_energy_eV_per_atom": 3.57, "band_gap_eV": 0.0, "states_at_fermi_level_per_eV_per_atom": 0.44, "unenhanced_sommerfeld_coefficient_mJ_per_K2_per_mol_of_atoms": 1.05, "density_g_per_cm3": 5.59, "volume_Å3_per_atom": 22.01, "magnetic_order": "none", "formation_energy_with_spin_orbit_eV_per_atom": -0.495, "band_gap_with_spin_orbit_eV": 0.0, "states_at_fermi_level_with_spin_orbit_per_eV_per_atom": 0.44, "dimensions_of_bonding": 3, "is_polar": false, "nearest_neighbours_Å": {"Cu–Sn": 2.65, "Ca–Cu": 3.13}, "neighbours": {"Ca": "6 Cu at 3.13 to 3.40 Å, 6 Sn at 3.17 to 3.32 Å and 4 Ca (2 at 3.76 and 2 at 3.92 Å)", "Cu": "4 Sn (2 at 2.65, 1 at 2.72 and 1 at 2.82 Å) and 6 Ca at 3.13 to 3.40 Å", "Sn": "4 Cu (2 at 2.65, 1 at 2.72 and 1 at 2.82 Å) and 6 Ca at 3.17 to 3.32 Å"}, "shortest_distances_of_other_pairs_Å": {"Cu–Cu": 3.85, "Sn–Sn": 3.89}, "lowest_mixture_of_other_formulas": [{"formula": "Ca3CuSn3", "space_group": "C2/m", "share_of_atoms": 0.778, "formation_energy_eV_per_atom": -0.644, "structure_is_from": "Alexandria"}, {"formula": "Cu", "share_of_atoms": 0.222}], "energy_above_that_mixture_meV_per_atom": 7}, "structure": {"cell": {"a": 7.376, "b": 4.555, "c": 7.861}, "sites": [["Ca", "4c", 0.0075, 0.25, 0.2028], ["Cu", "4c", 0.3098, 0.25, 0.9155], ["Sn", "4c", 0.1926, 0.25, 0.5878]], "relaxed_in": "r²SCAN", "before_relaxation": {"source": "a calculated one from the Alexandria database", "space_group": "Pnma", "cell": {"a": 7.417, "b": 4.589, "c": 7.936}, "sites": [["Ca", "4c", 0.0076, 0.25, 0.2019], ["Cu", "4c", 0.3075, 0.25, 0.9145], ["Sn", "4c", 0.1917, 0.25, 0.5873]]}}, "notes_on_the_results": {"notes": ["Another structure of this formula, one from the Materials Project in space group Imm2, lies 2 meV per atom below the crystal, which counts as a tie, and has nearly the same volume.", "No lower state came from starting with parallel or opposed spins."]}, "run_times": {"relaxation_and_ground_state": ["The learned potential PET-MAD, first guess at the structure, which DFT may not use (12 atoms): 15 s on 4 vCPUs (Intel Xeon).", "r²SCAN single point, 8 runs (12 atoms): from 8 s (128 k-points, light settings) to 25 s (128 k-points, spin-polarised, light settings) on 4 vCPUs (AMD EPYC), summing to 2.2 min.", "r²SCAN single point, 3 runs (spin-polarised, light settings): from 17 s (12 atoms, 128 k-points) to 47 s (24 atoms, 64 k-points) on 16 vCPUs (Intel Xeon), summing to 95 s.", "r²SCAN relaxation (12 atoms, 160 k-points, 6 steps): 19 s on 16 vCPUs (Intel Xeon).", "r²SCAN single point with band energies (12 atoms, 168 k-points, bands at 170 k-points): 11 s on 16 vCPUs (Intel Xeon).", "r²SCAN single point with density of states (12 atoms, 64 k-points, 512-point k-mesh for the density of states): 13 s on 16 vCPUs (Intel Xeon).", "r²SCAN+SOC single point with density of states (12 atoms, 64 k-points, 512-point k-mesh for the density of states): 31 s on 16 vCPUs (AMD EPYC).", "Together these used 55 vCPU-minutes."]}}